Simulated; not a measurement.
{"formula": "PdAg3Zn6", "space_group": "P2_1/m", "property": "relaxed structure and formation energy", "method": {"name": "r²SCAN", "program": "dft", "known_error": "On alloys and other crystals with few anions or none in our tests, it missed measured formation enthalpies by 0.05 eV per atom and volumes by 1.5% on average. Its competing phases and elements may have used any of our builds. Put on one zero, their energies agreed within 0.13 meV per atom in nine of ten, but about one magnetic run in fifty ended in another state."}, "notes": ["DFT took every step of the relaxation. No distortion of lower symmetry was looked for, except any that an order of spins or orbitals brings, so the crystal may be unstable against one.", "The hull is built from a list of measured and predicted phases of these elements, in the same method. Most of those were relaxed by a learned potential and then loosely by DFT, which in a few left the potential's cell as it was.", "In our tests the cohesive energies of 22 transition metals missed by 0.4 eV per atom on average, and a compound carries its elements' errors in proportion.", "The states at the Fermi level are averaged over about 0.1 eV.", "A label such as Ag1 counts that element's sites, in the structure's order.", "The formation energy is relative to fcc Pd (ferromagnetic in r²SCAN, unlike the real metal; the moments lower that metal by about 10 meV per Pd atom), fcc Ag and hcp Zn.", "Our list of phases has no other structure of this formula, so none was compared."], "caution": "Some of these results are doubtful; see the notes after them.", "structure": {"cell": {"a": 8.406, "b": 4.013, "c": 8.896, "beta": 94.57}, "sites": [["Pd", "2e", 0.0592, 0.25, 0.3859], ["Ag", "2e", 0.2503, 0.25, 1.0005], ["Ag", "2e", 0.4415, 0.25, 0.594], ["Ag", "2e", 0.6543, 0.25, 0.2046], ["Zn", "2e", 0.134, 0.25, 0.6879], ["Zn", "2e", 0.3493, 0.25, 0.2976], ["Zn", "2e", 0.5507, 0.25, 0.8965], ["Zn", "2e", 0.7702, 0.25, 0.5039], ["Zn", "2e", 0.8508, 0.25, 0.8017], ["Zn", "2e", 0.9531, 0.25, 0.0992]], "relaxed_in": "r²SCAN", "before_relaxation": {"source": "a calculated one from the Alexandria database", "space_group": "P2_1/m", "cell": {"a": 8.3, "b": 4.149, "c": 9.131, "beta": 97.8}, "sites": [["Pd", "2e", 0.0567, 0.25, 0.3841], ["Ag", "2e", 0.2522, 0.25, 0.9949], ["Ag", "2e", 0.4433, 0.25, 0.5936], ["Ag", "2e", 0.6541, 0.25, 0.2047], ["Zn", "2e", 0.1358, 0.25, 0.6829], ["Zn", "2e", 0.3471, 0.25, 0.2966], ["Zn", "2e", 0.5536, 0.25, 0.8935], ["Zn", "2e", 0.7714, 0.25, 0.5048], ["Zn", "2e", 0.8529, 0.25, 0.8011], ["Zn", "2e", 0.9542, 0.25, 0.0982]]}}, "values": {"formation_energy_eV_per_atom": -0.143, "energy_above_hull_meV_per_atom": 37, "cohesive_energy_eV_per_atom": 2.3, "band_gap_eV": 0.0, "states_at_fermi_level_per_eV_per_atom": 0.25, "unenhanced_sommerfeld_coefficient_mJ_per_K2_per_mol_of_atoms": 0.6, "density_g_per_cm3": 9.13, "volume_Å3_per_atom": 14.96, "magnetic_order": "none", "dimensions_of_bonding": 3, "is_polar": false, "nearest_neighbours_Å": {"Pd–Zn": 2.61, "Zn–Zn": 2.66, "Ag–Zn": 2.69}, "neighbours": {"Pd": "10 Zn at 2.61 to 2.75 Å and 2 Pd at 3.08 Å [cuboctahedron]", "Ag1": "10 Zn at 2.71 to 2.87 Å and 2 Ag at 2.87 Å [cuboctahedron]", "Ag2 and Ag3": "8 Zn at 2.69 to 2.94 Å and 4 Ag at 2.84 to 2.87 Å [cuboctahedron]", "Zn1 and Zn4": "3 Pd at 2.61 to 2.72 Å, 5 Zn at 2.66 to 2.90 Å and 4 Ag at 2.76 to 2.94 Å", "Zn2": "1 Pd at 2.62 Å, 5 Ag at 2.69 to 2.79 Å and 6 Zn (2 at 2.72, 2 at 2.82 and 2 at 2.90 Å) [cuboctahedron]", "Zn3": "5 Zn (1 at 2.72, 2 at 2.82 and 2 at 2.90 Å) and 7 Ag at 2.72 to 2.81 Å [cuboctahedron]", "Zn5": "8 Zn at 2.66 to 2.72 Å, 2 Pd at 2.75 Å and 2 Ag at 2.84 Å [cuboctahedron]", "Zn6": "1 Pd at 2.63 Å, 7 Zn at 2.70 to 2.89 Å and 4 Ag (1 at 2.71, 2 at 2.74 and 1 at 2.75 Å) [cuboctahedron]"}, "shortest_distances_of_other_pairs_Å": {"Pd–Ag": 3.58}, "lowest_mixture_of_other_formulas": [{"formula": "Ag6Zn7", "space_group": "R-3m", "share_of_atoms": 0.487, "formation_energy_eV_per_atom": -0.052, "structure_is_from": "Alexandria"}, {"formula": "PdZn3", "space_group": "I4/mmm", "share_of_atoms": 0.4, "formation_energy_eV_per_atom": -0.376, "structure_is_from": "the Materials Project"}, {"formula": "Ag2Zn", "space_group": "P-62m", "share_of_atoms": 0.113, "formation_energy_eV_per_atom": -0.038, "structure_is_from": "Alexandria"}], "energy_above_that_mixture_meV_per_atom": 37, "lower_form_from_a_second_start": {"space_group": "P2_1/m", "cell": {"a": 7.46, "b": 4.423, "c": 9.642, "beta": 110.39}, "sites": [["Pd", "2e", 0.0595, 0.25, 0.3694], ["Ag", "2e", 0.2582, 0.25, 0.967], ["Ag", "2e", 0.4641, 0.25, 0.5842], ["Ag", "2e", 0.6514, 0.25, 0.1864], ["Zn", "2e", 0.1494, 0.25, 0.662], ["Zn", "2e", 0.3457, 0.25, 0.2748], ["Zn", "2e", 0.5775, 0.25, 0.881], ["Zn", "2e", 0.7761, 0.25, 0.4843], ["Zn", "2e", 0.869, 0.25, 0.7767], ["Zn", "2e", 0.9641, 0.25, 0.0771]]}}, "notes_on_the_results": {"notes": ["Started from a learned potential's guess instead, DFT relaxes the crystal into another form, with space group P2_1/m and 14.91 Å³ per atom, which is 5 meV per atom lower, and which the energy above the hull doesn't count.", "Neighbours in that form: Pd has 10 Zn at 2.60 to 2.77 Å and 2 Ag at 2.94 and 3.01 Å [anticuboctahedron]. Ag1 has 9 Zn at 2.70 to 2.84 Å and 3 Ag (2 at 2.87 and 1 at 2.96 Å) [anticuboctahedron]. Ag2 has 9 Zn at 2.69 to 2.94 Å, 2 Ag at 2.90 Å and 1 Pd at 3.01 Å. Ag3 has 8 Zn at 2.69 to 2.87 Å, 3 Ag (2 at 2.87 and 1 at 2.96 Å) and 1 Pd at 2.94 Å [anticuboctahedron]. Zn1 has 3 Pd at 2.66 Å, 5 Zn (4 at 2.69 to 2.78 and 1 at 3.16 Å) and 4 Ag (1 at 2.70, 1 at 2.77 and 2 at 2.78 Å) [anticuboctahedron]. Zn2 has 1 Pd at 2.60 Å, 6 Zn at 2.67 to 3.14 Å and 5 Ag at 2.70 to 2.81 Å. Zn3 has 7 Ag at 2.69 to 2.80 Å and 5 Zn at 2.70 to 3.16 Å [anticuboctahedron]. Zn4 has 5 Zn (4 at 2.66 to 2.78 and 1 at 3.14 Å), 3 Pd (2 at 2.68 and 1 at 2.71 Å) and 4 Ag (1 at 2.69, 2 at 2.78 and 1 at 2.81 Å). Zn5 has 8 Zn at 2.66 to 2.73 Å, 2 Pd at 2.77 Å and 2 Ag at 2.84 and 2.94 Å [anticuboctahedron]. Zn6 has 1 Pd at 2.66 Å, 7 Zn at 2.68 to 2.85 Å and 4 Ag (2 at 2.71, 1 at 2.75 and 1 at 2.87 Å) [anticuboctahedron]. The shortest Pd–Pd distance is 3.69 Å.", "The other values and the later notes are of the crystal, and not of that form.", "No lower state came from starting with parallel spins."]}, "run_times": {"relaxation_and_ground_state": ["The learned potential PET-MAD, first guess at the structure, which DFT may not use (20 atoms): 14 s on 4 vCPUs (AMD EPYC).", "r²SCAN single point, 2 runs (20 atoms, 36 k-points, spin-polarised): 36 to 38 s each on 4 vCPUs (Intel Xeon).", "r²SCAN single point, 8 runs (20 atoms): from 8 s (120 k-points, light settings) to 29 s (288 k-points) on 16 vCPUs (Intel Xeon), summing to 2.7 min.", "r²SCAN relaxation, 5 runs (20 atoms): from 17 s (60 k-points, 5 steps) to 1.7 min (288 k-points, 9 steps) on 16 vCPUs (Intel Xeon), summing to 4.1 min.", "r²SCAN single point with band energies (20 atoms, 150 k-points, bands at 226 k-points): 45 s on 16 vCPUs (Intel Xeon).", "Together these used 2.1 vCPU-hours."]}}